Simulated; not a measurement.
{"material": "A free film of polar orthorhombic (Pca2₁) Hf0.5Zr0.5O2 with (100) faces, 6 layers of cations thick, in a 1×2 cell, at its crystal's own lattice, bare, doped with 1 × (1 Be for Hf and 1 O vacancy) in the cell", "series": ["A free film of polar orthorhombic (Pca2₁) Hf0.5Zr0.5O2 with (100) faces, 6 layers of cations thick, in a 1×2 cell, at its crystal's own lattice, bare, doped with 1 × (a dopant's neutral group) in the cell. What changes is the dopant.", "A free film of Hf0.5Zr0.5O2, 6 layers of cations thick, with 4 in each, at its crystal's own lattice, doped with 1 × (1 Be for Hf and 1 O vacancy) in the cell. What changes is the phase and its face.", "A free film of a compound in the phase polar orthorhombic (Pca2₁) with (100) faces, 6 layers of cations thick, in a 1×2 cell, at its crystal's own lattice, bare, doped with 1 × (1 Be for the host's cation and 1 O vacancy) in the cell. What changes is the compound."], "method": "Plane-wave PAW DFT in VASP 6.6.1, with static nuclei and a 600 eV cutoff, on a neutral periodic film of Zr12Hf11BeO47 with 14 Å of vacuum and a dipole correction. It was cut from the crystal's r²SCAN+rVV10 structure (indexed on a cell of 5.248, 5.039 and 5.061 Å at 90.0°, 90.2° and 90.0°), with a face of 5.039 × 10.123 Å at 90.0°. Hf and Zr fill alternate planes, which cross the film. Energies are on a 2×1 k-mesh that is shifted off Γ. Levels are on a 2×1 one with Γ, which can miss a band's edge, and so are HSE06's energies, as differences from r²SCAN+rVV10's. One-shot HSE06 is HSE06's energy and levels on r²SCAN+rVV10's orbitals, without self-consistency. There is no vibrational energy, substrate or electrode. The cell has 24 cation sites, 4 in each layer, so the dopants aren't dilute. At each depth the learned potential PET-MAD, with an electrostatic term of ours, searched their sites and surroundings, from the undoped film's r²SCAN+rVV10 structure. The dopants stay in the named layers of cations, or for an anion beside them, and anything that only balances their charge may lie about a layer further. The middle is only 2 layers under a face's, so it isn't the bulk. It is both central layers, which dopants may share, so the sign of the vacuum's step there can depend on which the search took. A dopant may also take a Zr's place, and that Zr then takes a nearby Hf's in its layer. r²SCAN+rVV10 relaxed the lowest few, with every atom free and steps from PET-MAD, and the other functionals' values are single points on the lowest that keeps the phase, or failing that the lowest. For the solution energy the undoped film takes up 1 cation of wurtzite BeO and gives off 1 cation of monoclinic HfO2. By our own mark, a doped film keeps its phase if the bonds of the half of its cations that lie furthest from the dopants are, as vectors, within 0.16 Å of the undoped film's on average.", "known_errors": ["r²SCAN+rVV10's segregation energies, against 4 estimated from annealed surfaces (Y in ZrO2 and Al2O3, Ca in MgO and Mg in Al2O3): 143% off on average (our mark is 50%), and 3 are too large in size; 4 of 4 have the right sign. This missed our marks. Their trends across dopants, and the solution energies, are unchecked.", "The crystals' ionisation energies in HSE06, one-shot or self-consistent, against 9 from photoemission on oxides and GaN: 7% off on average (our mark is 10%), and 3 are too large in size; the changes between them are 71% off (mark 50%), and 24 of 27 go the right way. This missed our marks.", "A search with twice the effort, from another seed, found a lower form, by over 0.05 eV a cell, in 3 of 35 of the dopants' depths that keep their phase. The largest gain was 1.05 eV a cell, or 70% of their mean solution energy.", "In PBEsol, Quantum ESPRESSO's energies for each area differ from VASP's by 1.1% on average, in 82 of our bare films.", "On average over the 306 of our bare Hf0.5Zr0.5O2 films that had both, one-shot HSE06 differs from self-consistent HSE06 by 0.2% in the energy for each area, +0.05 eV (+0.6%) in the ionisation energy and +0.13 eV (+2.4%) in the gap.", "A dopant's own empty level may be further off. One-shot gaps are wider than self-consistent ones by 10% in TiO2, 32% in CeO2, and within 5% of them in our other compounds that had both.", "A doped film often has several nearly tied forms, and which is lowest can change the vacuum's step by 1 eV, or as much as its whole size."], "doubts": ["Some of these results are doubtful; see the notes after them."], "thickness_at_the_crystal's_density_nm": 1.57, "segregation_energy_eV_per_Be": {"about": "The film's energy with the dopants there, over that with them in its middle.", "in the top layer": {"r²SCAN+rVV10": -2.28, "r²SCAN": -2.111, "PBEsol": -2.106, "LDA": -2.253, "one-shot HSE06": -1.997, "methods_agree_on_the_sign": "yes"}, "in the second layer": {"r²SCAN+rVV10": -1.003, "r²SCAN": -0.948, "PBEsol": -1.083, "LDA": -1.122, "one-shot HSE06": -0.994, "methods_agree_on_the_sign": "yes"}}, "about_the_edges": "Against the vacuum beside each face. The film's own edges are its last filled and first empty levels, wherever in the film they lie.", "the_undoped_film's_own_edges_eV": {"r²SCAN+rVV10": {"top": {"ionisation_energy": 7.39, "electron_affinity": 3.5}, "bottom": {"ionisation_energy": 7.58, "electron_affinity": 3.69}, "gap": 3.89}, "one-shot HSE06": {"top": {"ionisation_energy": 8.16, "electron_affinity": 3.04}, "bottom": {"ionisation_energy": 8.35, "electron_affinity": 3.23}, "gap": 5.12}}, "about_the_sites": "Coordinations are Hoppe's effective ones, with their weighted bond lengths, and charges are Bader's. A vacancy's place is the undoped film's O site that is left over when the others are paired with the doped film's anions. Those often move so that two or more sites share the vacancy, and another of them, a few Å away, could then as well have been given.", "with_the_dopants": {"in the top layer": {"search": "PET-MAD relaxed 579 starts, of which 29 left the phase, and r²SCAN+rVV10 relaxed 2. Of PET-MAD's starts, 7 came from the forms that like dopants or hosts take. The others ended +0.27 eV from this one.", "r²SCAN+rVV10_change_in_the_bonds_far_from_them_A": 0.01, "that_change_in_each_layer_from_the_top_A": [0.6, 0.16, 0.03, 0.01, 0.01, 0.0], "solution_energy_eV_per_Be": {"r²SCAN+rVV10": 0.233, "r²SCAN": 0.226, "PBEsol": 0.143, "LDA": 0.17, "one-shot HSE06": 0.224, "methods_agree_on_the_sign": "yes"}, "change_from_the_undoped_film_in_the_top's_vacuum_over_the_bottom's_eV": {"r²SCAN+rVV10": -0.02, "r²SCAN": -0.01, "PBEsol": -0.03, "LDA": -0.03}, "the_film's_own_edges_eV": {"r²SCAN+rVV10": {"top": {"ionisation_energy": 7.38, "electron_affinity": 3.3}, "bottom": {"ionisation_energy": 7.58, "electron_affinity": 3.51}, "gap": 4.08}, "one-shot HSE06": {"top": {"ionisation_energy": 8.15, "electron_affinity": 2.82}, "bottom": {"ionisation_energy": 8.36, "electron_affinity": 3.03}, "gap": 5.32}}, "r²SCAN+rVV10_sites": [{"what": "Be", "depth_under_the_top_layer_A": 0.27, "coordination": 3.4, "bond_A": 1.648, "bader_charge_e": 1.74}, {"what": "O vacancy", "depth_under_the_top_layer_A": -1.21, "distances_to_those_before_A": [3.18]}]}, "in the second layer": {"search": "PET-MAD relaxed 587 starts, of which 177 left the phase, and r²SCAN+rVV10 relaxed 6. Of PET-MAD's starts, 11 came from the forms that like dopants or hosts take. The others ended -0.08 (out of the phase), +0.00, +0.30, +0.49 and +0.51 eV from this one.", "r²SCAN+rVV10_change_in_the_bonds_far_from_them_A": 0.02, "that_change_in_each_layer_from_the_top_A": [0.68, 0.6, 0.09, 0.03, 0.01, 0.01], "solution_energy_eV_per_Be": {"r²SCAN+rVV10": 1.51, "r²SCAN": 1.389, "PBEsol": 1.166, "LDA": 1.3, "one-shot HSE06": 1.227, "methods_agree_on_the_sign": "yes"}, "change_from_the_undoped_film_in_the_top's_vacuum_over_the_bottom's_eV": {"r²SCAN+rVV10": 0.26, "r²SCAN": 0.26, "PBEsol": 0.22, "LDA": 0.22}, "the_film's_own_edges_eV": {"r²SCAN+rVV10": {"top": {"ionisation_energy": 7.65, "electron_affinity": 3.57}, "bottom": {"ionisation_energy": 7.59, "electron_affinity": 3.5}, "gap": 4.09}, "one-shot HSE06": {"top": {"ionisation_energy": 8.43, "electron_affinity": 3.09}, "bottom": {"ionisation_energy": 8.36, "electron_affinity": 3.02}, "gap": 5.34}}, "r²SCAN+rVV10_sites": [{"what": "Be", "depth_under_the_top_layer_A": 3.14, "coordination": 3.9, "bond_A": 1.664, "bader_charge_e": 1.74}, {"what": "O vacancy", "depth_under_the_top_layer_A": 1.45, "distances_to_those_before_A": [3.16]}]}, "in the middle": {"search": "PET-MAD relaxed 589 starts, of which 488 left the phase, and r²SCAN+rVV10 relaxed 7. Of PET-MAD's starts, 9 came from the forms that like dopants or hosts take. The others ended -0.56 (out of the phase), +0.00 (out of the phase), +0.18 (out of the phase), +0.68 (out of the phase), +0.79 and +0.79 eV from this one.", "r²SCAN+rVV10_change_in_the_bonds_far_from_them_A": 0.11, "that_change_in_each_layer_from_the_top_A": [0.33, 0.4, 0.61, 0.19, 0.06, 0.02], "solution_energy_eV_per_Be": {"r²SCAN+rVV10": 2.513, "r²SCAN": 2.337, "PBEsol": 2.249, "LDA": 2.423, "one-shot HSE06": 2.221, "methods_agree_on_the_sign": "yes"}, "change_from_the_undoped_film_in_the_top's_vacuum_over_the_bottom's_eV": {"r²SCAN+rVV10": -0.15, "r²SCAN": -0.16, "PBEsol": -0.14, "LDA": -0.13}, "the_film's_own_edges_eV": {"r²SCAN+rVV10": {"top": {"ionisation_energy": 7.24, "electron_affinity": 3.51}, "bottom": {"ionisation_energy": 7.59, "electron_affinity": 3.86}, "gap": 3.73}, "one-shot HSE06": {"top": {"ionisation_energy": 8.02, "electron_affinity": 3.06}, "bottom": {"ionisation_energy": 8.36, "electron_affinity": 3.4}, "gap": 4.96}}, "r²SCAN+rVV10_sites": [{"what": "Be", "depth_under_the_top_layer_A": 5.66, "coordination": 3.0, "bond_A": 1.563, "bader_charge_e": 1.73}, {"what": "O vacancy", "depth_under_the_top_layer_A": 4.11, "distances_to_those_before_A": [2.77]}]}}, "r²SCAN+rVV10_structure_with_the_dopants_in_the_top_layer": {"cell_A": [[5.039, 0.0, 0.0], [0.0, 10.123, 0.0], [0.0, 0.0, 29.3]], "fractional_positions": {"O": "0.4582 0.4835 0.7615; 0.0513 0.7570 0.7546; 0.9637 0.2560 0.7481; 0.9274 0.5173 0.7001; 0.9885 0.0353 0.6985; 0.5231 0.7252 0.6930; 0.4117 0.2284 0.6874; 0.5276 0.9658 0.6719; 0.4508 0.4847 0.6711; 0.9963 0.7621 0.6619; 0.9242 0.2736 0.6610; 0.0630 0.0305 0.6083; 0.0528 0.5268 0.6082; 0.5478 0.7333 0.5971; 0.5321 0.2311 0.5947; 0.5318 0.4832 0.5847; 0.5376 0.9852 0.5829; 0.0747 0.7820 0.5693; 0.0610 0.2782 0.5689; 0.9428 0.5336 0.5188; 0.9440 0.0321 0.5180; 0.4719 0.7323 0.5057; 0.4678 0.2335 0.5044; 0.4682 0.4847 0.4945; 0.4711 0.9848 0.4939; 0.9399 0.7814 0.4789; 0.9370 0.2825 0.4789; 0.0597 0.5333 0.4283; 0.0606 0.0330 0.4280; 0.5348 0.7344 0.4158; 0.5338 0.2345 0.4153; 0.5324 0.4858 0.4029; 0.5331 0.9859 0.4026; 0.0646 0.7806 0.3892; 0.0631 0.2801 0.3891; 0.9552 0.5266 0.3371; 0.9554 0.0265 0.3368; 0.4834 0.7340 0.3275; 0.4825 0.2342 0.3272; 0.4803 0.4849 0.3081; 0.4804 0.9850 0.3080; 0.9610 0.7683 0.2994; 0.9604 0.2684 0.2993; 0.9998 0.4997 0.2440; 0.9998 0.9996 0.2439; 0.4952 0.7314 0.2386; 0.4950 0.2314 0.2385", "Hf": "0.2529 0.6059 0.7250; 0.7349 0.6006 0.6412; 0.7343 0.1062 0.6397; 0.2666 0.6072 0.5506; 0.2689 0.1077 0.5487; 0.7351 0.6085 0.4598; 0.7365 0.1093 0.4592; 0.2659 0.6114 0.3690; 0.2662 0.1113 0.3687; 0.7419 0.6159 0.2767; 0.7418 0.1159 0.2765", "Zr": "0.6834 0.3607 0.7228; 0.8225 0.8605 0.7140; 0.2557 0.3517 0.6293; 0.2881 0.8662 0.6287; 0.7356 0.3591 0.5393; 0.7463 0.8568 0.5389; 0.2671 0.8593 0.4491; 0.2649 0.3593 0.4490; 0.7436 0.8609 0.3588; 0.7422 0.3609 0.3588; 0.2570 0.3606 0.2691; 0.2568 0.8607 0.2691", "Be": "0.1113 0.1844 0.7082"}}, "notes_on_the_results": {"doubts": ["The film with the dopants in the second layer is only metastable. Another, in which the bonds far from them change by 0.16 Å, lies 0.08 eV a cell lower in r²SCAN+rVV10. No barrier towards the lower film was calculated, so this one may only rest on a shoulder on the way there.", "With the dopants in the second layer, a lower form only narrowly fails our mark for keeping the phase, so the values that count from there shouldn't be compared with like films'.", "PET-MAD hasn't shown that the film with the dopants in the second layer returns to its phase with the host's own atoms put back, so its values may include a lasting rearrangement of the host.", "The film with the dopants in the middle is only metastable. Another, in which the bonds far from them change by 0.42 Å, lies 0.56 eV a cell lower in r²SCAN+rVV10. No barrier towards the lower film was calculated, so this one may only rest on a shoulder on the way there.", "With the dopants in the middle, the bonds of a face's layer change by 0.33 Å, though the film passes our mark, so the values that count from it include that rearrangement.", "The undoped film may have such a lower form too, whether or not its own record has found one, so this doesn't show that the dopants cause it."]}, "run_times": ["a crystal's r²SCAN+rVV10 relaxation in VASP, with steps from PET-MAD, 2 runs (12 atoms): 281 to 473 s each on 16 vCPUs (AMD EPYC, Intel Xeon).", "a search of the faces with the learned potential PET-MAD, 4 runs (36 to 72 atoms): 195 to 496 s each on 16 vCPUs (AMD EPYC, Intel Xeon).", "a film's r²SCAN+rVV10 relaxation in VASP, with steps from PET-MAD, 19 runs (36 to 72 atoms): 502 to 1,864 s each on 16 vCPUs (AMD EPYC, Intel Xeon).", "a search of the dopants' sites with the learned potential PET-MAD, 12 runs (71 atoms): 238 to 782 s each on 32 vCPUs (AMD EPYC, Intel Xeon).", "a search of the dopants' sites with the learned potential PET-MAD, 5 runs (71 atoms): 63 to 173 s each on 8 vCPUs (AMD EPYC).", "a film's single points in VASP, in r²SCAN+rVV10, r²SCAN, PBEsol and the LDA, with Bader's charges by critic2, 4 runs (71 to 72 atoms): 1,242 to 1,978 s each on 16 vCPUs (AMD EPYC, Intel Xeon).", "a film's one-shot HSE06 single point in VASP, after one in r²SCAN+rVV10, 4 runs (71 to 72 atoms): 788 to 1,021 s each on 16 vCPUs (AMD EPYC, Intel Xeon).", "a crystal's single points in VASP, in r²SCAN+rVV10, r²SCAN, PBEsol and the LDA, with Bader's charges by critic2, 2 runs (4 to 24 atoms): 53 to 302 s each on 8 vCPUs (AMD EPYC).", "a crystal's one-shot HSE06 single point in VASP, after one in r²SCAN+rVV10 (24 atoms): 170 s on 16 vCPUs (AMD EPYC).", "a crystal's r²SCAN+rVV10 relaxation in VASP, with steps from PET-MAD (4 atoms): 88 s on 8 vCPUs (AMD EPYC).", "a crystal's one-shot HSE06 single point in VASP, after one in r²SCAN+rVV10, 2 runs (4 to 12 atoms): 38 to 135 s each on 8 vCPUs (AMD EPYC).", "a crystal's single points in VASP, in r²SCAN+rVV10, r²SCAN, PBEsol and the LDA, with Bader's charges by critic2 (12 atoms): 176 s on 16 vCPUs (AMD EPYC)."]}